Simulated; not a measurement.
{"formula": "(PCl6)(P5N4Cl12)", "space_group": "P2_1/m", "property": "orbital make-up of the electronic states", "method": {"name": "r²SCAN+rVV10, with Löwdin's projections of the states", "program": "our DFT code", "known_error": "In our tests on 61 crystals, our DFT code and VASP agreed within 0.05 eV on a centre and 1 point on a share nine times in ten, but another choice of orbitals often changes a share by 10 to 60% of itself, and typically moves a centre by 0.1 eV, or by 0.3 for an early metal's d and 0.7 for a metal's p."}, "notes": ["Our DFT code projects the states on free atoms' orbitals, made orthogonal by Löwdin's method, and our own script averages over energy, so counts and shares are approximate.", "A shell's centre is the mean energy of the middle 80% of its filled states, over all its element's atoms, and its marks are the means around their 10% and 90% points. Its count includes its share of the bonds, so a formally empty shell has one too.", "What a shell has below the lowest energy that is counted, as in the 2s bands of N, O and F, is left out, so its count can be short.", "Energies are from the valence-band top, and states are counted down to −12 eV. A shell may have gaps between its marks, so its centre is a mean and needn't be a level. Weight in a distant band can pull a mark far out, and the centre too.", "The shares of the highest filled and the lowest empty state are means over any states that are degenerate with them. Those within 0.3 eV can differ, since a flatter band nearby can outweigh that state.", "The remaining notes are on the crystal's structure and ground state.", "In a crystal of molecules, the gap in r²SCAN+rVV10 was typically 35 to 45% narrower than by G₀W₀ in our tests."], "caution": "Some of these results are doubtful; see the notes after them.", "structure": {"cell": {"a": 7.659, "b": 21.291, "c": 8.285, "beta": 90.8}, "sites": [["P", "2a", 0, 0, 0], ["P", "2e", 0.0795, 0.25, 0.5349], ["P", "2e", 0.4535, 0.25, 0.5761], ["P", "2e", 0.4959, 0.25, 0.9342], ["P", "4f", 0.4681, 0.6204, 0.5069], ["N", "2e", 0.2695, 0.25, 0.4786], ["N", "2e", 0.4116, 0.25, 0.7663], ["N", "4f", 0.4319, 0.6902, 0.4739], ["Cl", "2e", 0.3134, 0.25, 0.1012], ["Cl", "2e", 0.9237, 0.25, 0.3416], ["Cl", "4f", 0.0104, 0.1761, 0.6669], ["Cl", "4f", 0.0209, 0.5205, 0.2546], ["Cl", "4f", 0.0327, 0.0993, 0.0502], ["Cl", "4f", 0.2568, 0.58, 0.5931], ["Cl", "4f", 0.2791, 0.51, 0.9812], ["Cl", "4f", 0.3442, 0.1015, 0.331], ["Cl", "4f", 0.3531, 0.6762, 0.0117], ["Cl", "4f", 0.4655, 0.07, 0.6853]], "relaxed_in": "r²SCAN+rVV10", "starting_structure": "a measured one from the Crystallography Open Database"}, "values": {"filled_shells": {"P 3p": {"electrons_per_atom": 1.6, "centre_eV": -6.06, "lower_mark_eV": -8.2, "upper_mark_eV": -3.8}, "N 2p": {"electrons_per_atom": 4.4, "centre_eV": -3.22, "lower_mark_eV": -9.0, "upper_mark_eV": -0.7}, "Cl 3p": {"electrons_per_atom": 5.2, "centre_eV": -2.74, "lower_mark_eV": -6.1, "upper_mark_eV": -0.7}}, "shares_within_0.3_eV_of_the_valence_band_top_percent": {"Cl 3p": 99, "N 2p": 1, "the rest": 1}, "shares_within_0.3_eV_of_the_conduction_band_bottom_percent": {"Cl 3p": 60, "the rest": 39}, "shares_of_the_highest_filled_state_percent": {"Cl 3p": 99}, "shares_of_the_lowest_empty_state_percent": {"Cl 3p": 59, "the rest": 40}}, "ground_state": {"method": "r²SCAN+rVV10", "program": "our DFT code", "energy_above_hull_meV_per_atom": 10, "magnetic_order": "none"}, "notes_on_the_results": {"notes": ["The rest of the states lies in shells that aren't named, such as most elements' outer s, or in no orbital, as between the atoms. At the lowest empty state it is so large that the named shells are a poor description."]}, "run_times": {"this_property": ["Our DFT code, r²SCAN+rVV10 single point with density of states (56 atoms, 36 k-points, 168-point k-mesh for the density of states): 5.6 min on 16 vCPUs (Intel Xeon)."]}}